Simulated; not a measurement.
{"formula": "Sr2CrSbO6", "space_group": "Fm-3m", "property": "magnetic ground state among collinear orders", "method": {"name": "r²SCAN+U (U = 1 eV on Cr)", "program": "dft", "known_error": "On oxides and halides with a U in our tests, it told rightly whether a magnet has a net moment or is an antiferromagnet in 158 of 184, missed measured ordered moments by 0.3 μB on average, and gave an order to 10 of 11 that really have none. Its competing phases and elements may have used any of our builds. Put on one zero, their energies agreed within 0.13 meV per atom in nine of ten, but about one magnetic run in fifty ended in another state."}, "notes": ["The moments are spins alone, and a site's is that within a sphere whose radius is about 0.4 of its atom's shortest bond.", "The values with spin–orbit coupling rest on a further run, with no atom moved and the spins started along c. All the others leave it out.", "In our tests on oxides, the gap in r²SCAN with a U missed measured ones by 0.5 eV on average, and was about as often too wide as too narrow."], "caution": "Some of these results are doubtful; see the notes after them.", "values": {"magnetic_order": "antiferromagnetic", "kind_of_order_is_decided_in_this_method": true, "net_moment_μB_per_formula_unit": 0.0, "site_moments_μB": {"Cr": [2.41, -2.41]}, "with_spin_orbit": {"sizes_of_spin_moments_μB": {"Cr": 2.41}}, "without_it_on_the_same_k_points": {"sizes_of_spin_moments_μB": {"Cr": 2.41}}, "list_of_orders": [{"order": "the ground state's order (spins opposed in 2/3 of the Cr–Cr pairs at 5.58 Å)", "energy_meV_per_magnetic_atom": -6.3}, {"order": "spins opposed in half of the Cr–Cr pairs at 5.58 Å", "energy_meV_per_magnetic_atom": -5.0}, {"order": "parallel spins", "energy_meV_per_magnetic_atom": 0}, {"order": "no moments", "energy_meV_per_magnetic_atom": 3297}]}, "structure": {"cell": {"a": 7.888}, "sites": [["Sr", "8c", 0.25, 0.25, 0.25], ["Cr", "4a", 0, 0, 0], ["Sb", "4b", 0.5, 0.5, 0.5], ["O", "24e", 0.2512, 0, 0]], "relaxed_in": "r²SCAN+U (U = 1 eV on Cr)", "starting_structure": "a calculated one from the Materials Project"}, "ground_state": {"method": "r²SCAN+U", "program": "dft", "energy_above_hull_meV_per_atom": 8}, "notes_on_the_results": {"notes": ["By their coarse meshes of k-points, the list's energies can be several meV off.", "The crystal lies 8 meV per atom above another structure of this formula, one from the Materials Project in space group C2/m.", "Spins are opposed in 2/3 of the Cr–Cr pairs at 5.58 Å and in none at 7.89 Å. The spins form alternating (100) layers, 3.9 Å apart.", "This is the lowest state found from four collinear starts. The list's distances and energies, per Cr, are from rougher runs with fewer k-points, on the structure relaxed from parallel spins. With the full k-points, and relaxed only where that promised a gain, this state lies 6.3 meV per Cr below parallel spins. Relaxing this order promised next to no gain, so its structure is the one to which the parallel start relaxed. In rougher runs, whose k-points may differ, another magnetic order lies only 1.3 meV per Cr above the one that is given, and has a gap in r²SCAN+U that is about 0.3 eV wider. In the list, the state at +3297 is a metal."]}}